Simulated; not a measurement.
{"formula": "SrSnS3", "space_group": "Pnma", "property": "vacancy", "of": {"defect": "S vacancy", "site": ["S", "4c", 0.3472, 0.25, 0.5047], "charge": 0}, "method": {"name": "r²SCAN supercell, relaxed in a fixed cell", "program": "dft", "known_error": "In 25 pure metals the vacancy's energy was 0.3 eV from the measured one on average and up to 1.1 eV off, and five vacancies other than O's in compounds with a gap were 0.2 to 1.1 eV too low; no alloy or metallic compound was checked, and of magnetic compounds only two oxides, whose O vacancies were 0.3 and 0.9 eV too high."}, "notes": ["It is in a supercell of 80 atoms that repeats every 11.4 Å.", "In the compound the chemical potential of S is at most its element's, and wherever it is lower, the vacancy costs less by as much.", "Only the neutral defect was calculated, though in a crystal with a gap a charged one may cost less.", "An element's sites are numbered in the order in which the structure lists them.", "The values leave out spin–orbit coupling.", "The remaining notes are on the crystal's structure and ground state.", "The gap in r²SCAN is typically 20 to 30% too narrow, by our tests."], "structure": {"cell": {"a": 8.336, "b": 3.888, "c": 14.179}, "sites": [["Sr", "4c", 0.0754, 0.25, 0.1769], ["Sn", "4c", 0.3278, 0.25, 0.9422], ["S", "4c", 0.2039, 0.25, 0.785], ["S", "4c", 0.3472, 0.25, 0.5047], ["S", "4c", 0.4737, 0.25, 0.1043]], "relaxed_in": "r²SCAN", "starting_structure": "a calculated one from the Materials Project"}, "values": {"formation_energy_with_its_atom_put_in_its_element_eV": 1.93, "the_same_with_no_atom_moved_eV": 2.6, "element_as": "orthorhombic S₈ (space group Fddd)", "change_of_net_moment_muB": 0.0}, "ground_state": {"method": "r²SCAN", "program": "dft", "energy_above_hull_meV_per_atom": 4, "magnetic_order": "none"}, "notes_on_the_results": {"notes": ["Of the sites that DFT relaxed, the cheapest is S2.", "Relaxing moves the nearest atoms: 2 Sn by between 0.79 Å inwards and 0.39 Å outwards. The distances that shorten by 0.4 Å or more, to under 3.6 Å, are 1 Sn–Sr from 3.94 to 3.52 Å and 1 S–Sn from 4.08 to 3.32 Å.", "The crystal's gap in r²SCAN is 1.12 eV, and the vacancy leaves no level deep in it, and no free electrons or holes. Its filled levels lie up to about 0.1 eV above the valence band, so any electrons that it frees lie there or lower.", "A learned potential (PET-OMat) gave DFT its first guesses. It also pushed the atoms around this vacancy to look for other minima, and the lowest that it reached in that way led DFT to the form that counts. Such a search can miss a still lower one. Also relaxed: S1, 0.20 eV higher (its largest move is Sn's 0.34 Å); S2 from its first guess, 0.27 eV higher (its largest move is Sn's 0.38 Å and its highest filled level lies about 1.1 eV above the valence band); S2 from the undistorted crystal, 0.39 eV higher (its largest move is S's 0.15 Å and its highest filled level lies about 0.8 eV above the valence band); S3, 0.42 eV higher."]}, "run_times": {"this_property": ["The learned potential PET-OMat, relaxations of a supercell with a vacancy (79 atoms, 3 defect positions): 37 s on 16 vCPUs (AMD EPYC).", "r²SCAN relaxation in a fixed cell, 7 runs (4 k-points): from 15 s (79 atoms, 5 steps) to 56 s (79 atoms, 6 steps) on 16 vCPUs, summing to 4.1 min.", "r²SCAN single point, 16 runs (79 atoms): from 13 s (4 k-points) to 72 s (4 k-points, spin-polarised) on 16 vCPUs, summing to 7.8 min.", "r²SCAN single point (20 atoms, 32 k-points): 26 s on 4 vCPUs (Intel Xeon).", "Together these used 3.4 vCPU-hours.", "Its runs, timed or not, include those on the perfect crystal, but not any shared ones behind its element's energy."]}}